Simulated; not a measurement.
{"formula": "RbLiZrBr6", "space_group": "P-31c", "property": "band gap", "method": {"name": "HSE06, without phonons or spin–orbit coupling, but for the values that name the coupling", "program": "dft"}, "notes": ["The change that spin–orbit coupling makes to the gap is from HSE06 made self-consistent with it."], "structure": {"cell": {"a": 6.919, "c": 14.867}, "sites": [["Rb", "2b", 0, 0, 0], ["Li", "2c", "1/3", "2/3", 0.25], ["Zr", "2d", "2/3", "1/3", 0.25], ["Br", "12i", 0.0085, 0.3738, 0.6472]], "relaxed_in": "r²SCAN+rVV10", "starting_structure": "a calculated one from the Alexandria database"}, "values": {"band_gap_eV": 4.11, "gap_type": "direct", "valence_top_at": "Γ", "conduction_bottom_at": "Γ", "least_direct_gap_eV": 4.11, "band_gap_with_spin_orbit_eV": 3.93, "least_direct_gap_with_spin_orbit_eV": 3.93}, "ground_state": {"method": "r²SCAN+rVV10", "program": "dft", "energy_above_hull_meV_per_atom": 46, "band_gap_eV": 3.34, "magnetic_order": "none"}, "notes_on_the_results": {"on_the_method": {"known_error": "In our tests on ten ionic halides to which it gave 4 to 6 eV, HSE06 was 1.1 to 2.6 eV narrower than the measured band gap."}}, "run_times": {"this_property": ["HSE06 single point with band energies (18 atoms, 12 k-points, bands at 2 k-points): 14 s on 16 vCPUs (AMD EPYC).", "r²SCAN+SOC single point with band energies (18 atoms, 12 k-points, with a search for the band edges over many further k-points): 9 s on 16 vCPUs (AMD EPYC).", "HSE06+SOC single point (18 atoms, 12 k-points): 93 s on 16 vCPUs (Intel Xeon).", "r²SCAN single point, 2 runs (18 atoms): 14 s (32 k-points) and 23 s (75 k-points) on 4 vCPUs (Intel Xeon).", "r²SCAN single point with band energies (18 atoms, 32 k-points, bands at 28 k-points): 13 s on 16 vCPUs (Intel Xeon).", "r²SCAN single point with band energies (18 atoms, 32 k-points, bands at 11 k-points): 33 s on 4 vCPUs (Intel Xeon).", "Together these used 39 vCPU-minutes."]}}